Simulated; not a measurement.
{"formula": "Ag4Au5In", "space_group": "P4/mmm", "property": "orbital make-up of the electronic states", "method": {"name": "r²SCAN, with Löwdin's projections of the states", "program": "our DFT code", "known_error": "In our tests on 61 crystals, our DFT code and VASP agreed within 0.05 eV on a centre and 1 point on a share nine times in ten, but another choice of orbitals often changes a share by 10 to 60% of itself, and typically moves a centre by 0.1 eV, or by 0.3 for an early metal's d and 0.7 for a metal's p."}, "notes": ["Our DFT code projects the states on free atoms' orbitals, made orthogonal by Löwdin's method, and our own script averages over energy, so counts and shares are approximate.", "A shell's centre is the mean energy of the middle 80% of its filled states, over all its element's atoms, and its marks are the means around their 10% and 90% points. Its count includes its share of the bonds, so a formally empty shell has one too.", "Energies are from the Fermi level, and states are counted down to −12 eV, or −17 for In 5s and In 5p. A shell may have gaps between its marks, so its centre is a mean and needn't be a level. Weight in a distant band can pull a mark far out, and the centre too.", "Densities of states are of both spins, and are converged to about 5%, except beside narrow peaks and in dips. Those at the Fermi level are averaged over about 0.1 eV, so beside a steep edge they take in its tail.", "These states are calculated without spin–orbit coupling, which would split Au 5d and In 5p."], "caution": "Some of these results are doubtful; see the notes after them.", "structure": {"cell": {"a": 3.532, "c": 14.484}, "sites": [["Ag", "2g", 0, 0, 0.0984], ["Ag", "2g", 0, 0, 0.2955], ["Au", "1c", 0.5, 0.5, 0], ["Au", "2h", 0.5, 0.5, 0.1966], ["Au", "2h", 0.5, 0.5, 0.396], ["In", "1b", 0, 0, 0.5]], "relaxed_in": "r²SCAN", "starting_structure": "a calculated one from the Alexandria database"}, "values": {"filled_shells": {"Ag 4d": {"electrons_per_atom": 9.9, "centre_eV": -4.66, "lower_mark_eV": -6.1, "upper_mark_eV": -3.0}, "Au 5d": {"electrons_per_atom": 9.8, "centre_eV": -4.45, "lower_mark_eV": -6.1, "upper_mark_eV": -2.8}, "In 5s": {"electrons_per_atom": 1.3, "centre_eV": -5.95, "lower_mark_eV": -9.3, "upper_mark_eV": -0.7}, "In 5p": {"electrons_per_atom": 2.3, "centre_eV": -4.28, "lower_mark_eV": -7.8, "upper_mark_eV": -0.7}}, "states_at_the_fermi_level_per_eV_per_atom": 0.32, "mean_states_per_eV_per_atom_in_ranges_from_the_fermi_level": {"−1.5 to 0 eV": 0.26, "−0.3 to 0 eV": 0.29, "0 to 0.3 eV": 0.29, "0 to 1.5 eV": 0.27}, "shares_at_the_fermi_level_percent": {"Au 5d": 14, "In 5p": 11, "In 5s": 10, "Ag 4d": 7, "the rest": 59}, "states_at_the_fermi_level_per_eV_per_atom_of_its_element": {"Ag 4d": 0.052, "Au 5d": 0.089, "In 5s": 0.31, "In 5p": 0.33}}, "ground_state": {"method": "r²SCAN", "program": "our DFT code", "energy_above_hull_meV_per_atom": 46, "magnetic_order": "none"}, "notes_on_the_results": {"notes": ["Within 1.5 eV of the Fermi level the density of states, per eV and atom and averaged over about 0.1 eV, is highest (0.32) at the Fermi level. Within 1.5 eV of the Fermi level it is lowest (0.23) at −0.50 eV.", "The rest of the states lies in shells that aren't named, such as most elements' outer s, or in no orbital, as between the atoms. At the Fermi level it is so large that the named shells are a poor description. Most metals' empty p shells aren't projected on, so their neighbours' counts and shares take in part of that weight."]}, "run_times": {"this_property": ["Our DFT code, r²SCAN single point with density of states (10 atoms, 300 k-points, 1,805-point k-mesh for the density of states): 32 s on 16 vCPUs (Intel Xeon)."]}}